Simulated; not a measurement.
{"formula": "UCl3·7H2O", "space_group": "P-1", "property": "band gap", "method": {"name": "HSE06, without phonons or spin–orbit coupling", "program": "dft", "known_error": "We have no test on such magnets, and in our tests on four magnetic dioxides of actinides HSE06 missed the measured gap by 0.3 eV on average."}, "notes": ["Spin–orbit coupling, which is left out, splits a partly filled f shell, and may change this gap markedly.", "Coordinates of k are in the reciprocal axes of the conventional cell.", "The remaining notes are on the crystal's structure and ground state.", "A partly filled 5f shell has several states in r²SCAN, and a calculation can end in one that is up to 0.1 eV per atom above the lowest, with another gap and another ranking of the magnetic orders.", "The ground state's moments on uranium are the spins alone, without the orbital moments that spin–orbit coupling brings. The real moments on uranium, and their order, may be quite different, or they may vanish.", "r²SCAN puts the filled 5f levels of uranium too high and the empty ones too low, so the real gap may be much wider than r²SCAN's, as it was by 1.5 to 2 eV in our tests of three dioxides.", "r²SCAN+rVV10 can choose the wrong magnetic order, or give one to a crystal that really has none."], "caution": "The crystal's structure or ground state is in some doubt; see the notes after the results.", "structure": {"cell": {"a": 7.817, "b": 8.183, "c": 9.137, "alpha": 69.97, "beta": 73.01, "gamma": 80.85}, "sites": [["U", "2i", 0.2179, 0.1822, 0.3245], ["O", "2i", 0.0286, 0.422, 0.172], ["O", "2i", 0.0583, 0.0785, 0.1667], ["O", "2i", 0.22, 0.4566, 0.3878], ["O", "2i", 0.2361, 0.0871, 0.6195], ["O", "2i", 0.3838, 0.3573, 0.0482], ["O", "2i", 0.4514, 0.9928, 0.187], ["O", "2i", 0.4745, 0.7771, 0.665], ["H", "2i", -0.0068, 0.1552, 0.0892], ["H", "2i", 0.0904, 0.5394, 0.774], ["H", "2i", 0.0875, 0.5295, 0.1063], ["H", "2i", 0.1249, 0.0372, 0.6955], ["H", "2i", 0.1192, 0.9832, 0.1233], ["H", "2i", 0.1998, 0.5728, 0.3165], ["H", "2i", 0.2642, 0.4716, 0.4713], ["H", "2i", 0.2646, 0.1755, 0.6573], ["H", "2i", 0.3546, 0.3679, 0.9479], ["H", "2i", 0.3831, 0.8731, 0.6498], ["H", "2i", 0.4331, 0.6789, 0.651], ["H", "2i", 0.4403, 0.9563, 0.8902], ["H", "2i", 0.4808, 0.8681, 0.2288], ["H", "2i", 0.4854, 0.6541, 0.9777], ["Cl", "2i", 0.1528, 0.8171, 0.4854], ["Cl", "2i", 0.2103, 0.774, 0.0449], ["Cl", "2i", 0.3464, 0.385, 0.7107]], "relaxed_in": "r²SCAN+rVV10", "starting_structure": "a calculated one from the Materials Project"}, "values": {"band_gap_eV": 2.79, "gap_type": "direct", "valence_top_at": "Γ", "conduction_bottom_at": "Γ", "least_direct_gap_eV": 2.79, "band_gap_with_spin_orbit_eV": null}, "ground_state": {"method": "r²SCAN+rVV10", "program": "dft", "energy_above_hull_meV_per_atom": 0, "band_gap_eV": 1.46, "band_gap_with_spin_orbit_eV": 1.26, "magnetic_order": "ferromagnetic", "kind_of_order_is_decided_in_this_method": false}, "notes_on_the_results": {"notes": ["Both edges belong to the majority spin.", "The valence bands are as high at the zone-boundary point k = (0.5, 0, 0.5), to within 0.01 eV.", "HSE06 with spin–orbit coupling isn't set up here for magnets. The change that the coupling makes in r²SCAN+rVV10 would leave a gap of 2.59 eV, but what it does to this partly filled shell there needn't hold in HSE06.", "The remaining notes are on the crystal's structure and ground state.", "The magnetic order is undecided, since the lowest states are too close to rank with confidence."]}, "run_times": {"this_property": ["HSE06 single point with band energies, 2 runs (50 atoms, 18 k-points, bands at 9 k-points, spin-polarised): 11 to 15 min each on 32 vCPUs.", "PBEsol+U single point, 2 runs (50 atoms, 8 k-points, spin-polarised): 20 s to 2.4 min each on 4 vCPUs (AMD EPYC).", "PBEsol+U search for the lowest filling of the orbitals (50 atoms, 8 k-points, spin-polarised, light settings): 5.1 min on 4 vCPUs (Intel Xeon).", "Together these used 14 vCPU-hours."]}}